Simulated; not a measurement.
{"formula": "Ag2FeTeO6", "space_group": "R-3", "property": "magnetic ground state among collinear orders", "method": {"name": "r²SCAN+U (U = 2.5 eV on Fe)", "program": "dft", "known_error": "On oxides and halides with a U in our tests, it told rightly whether a magnet has a net moment or is an antiferromagnet in 158 of 184, missed measured ordered moments by 0.3 μB on average, and gave an order to 10 of 11 that really have none. Its competing phases and elements may have used any of our builds. Put on one zero, their energies agreed within 0.13 meV per atom in nine of ten, but about one magnetic run in fifty ended in another state."}, "notes": ["The moments are spins alone, and a site's is that within a sphere whose radius is about 0.4 of its atom's shortest bond.", "The values with spin–orbit coupling rest on a further run, with no atom moved and the spins started along c. All the others leave it out."], "caution": "Some of these results are doubtful; see the notes after them.", "structure": {"cell": {"a": 5.452, "c": 13.428}, "sites": [["Ag", "6c", 0, 0, 0.252], ["Fe", "3a", 0, 0, 0], ["Te", "3b", 0, 0, 0.5], ["O", "18f", 0.0115, 0.4215, 0.2489]], "relaxed_in": "r²SCAN+U (U = 2.5 eV on Fe)", "starting_structure": "a calculated one from the Open Quantum Materials Database"}, "values": {"magnetic_order": "ferromagnetic", "kind_of_order_is_decided_in_this_method": true, "net_moment_μB_per_formula_unit": 6.0, "magnetisation_T": 0.61, "site_moments_μB": {"Ag": 0.22, "Fe": 4.04, "O": 0.19}, "spin_polarisation_at_fermi_level_percent": -98, "whole_band_gap_of_the_insulating_spin_eV": 1.87, "with_spin_orbit": {"sizes_of_spin_moments_μB": {"Ag": 0.22, "Fe": 4.03, "O": 0.19}, "net_spin_moment_μB_per_formula_unit": 5.98}, "without_it_on_the_same_k_points": {"sizes_of_spin_moments_μB": {"Ag": 0.22, "Fe": 4.04, "O": 0.19}, "net_spin_moment_μB_per_formula_unit": 6.0}, "list_of_orders": [{"order": "parallel spins", "energy_meV_per_magnetic_atom": 0}, {"order": "spins opposed in none of the Fe–Fe pairs at 5.45 Å and all at 5.47 Å", "energy_meV_per_magnetic_atom": 19.0}, {"order": "spins opposed in 2/3 of the Fe–Fe pairs at 5.45 Å and 2/3 at 5.47 Å", "energy_meV_per_magnetic_atom": 26}, {"order": "spins opposed in 2/3 of the Fe–Fe pairs at 5.45 Å and 1/3 at 5.47 Å", "energy_meV_per_magnetic_atom": 28}]}, "ground_state": {"method": "r²SCAN+U", "program": "dft", "energy_above_hull_meV_per_atom": 109}, "notes_on_the_results": {"notes": ["By their coarse meshes of k-points, the list's energies can be several meV off.", "The polarisation is averaged over about 0.1 eV, and is negative since it favours the minority spin.", "Another structure of this formula, one from Alexandria in space group P2_1/c, lies 32 meV per atom below the crystal.", "This is the lowest state found from 16 collinear starts. The list's distances and energies, per Fe, are from rougher runs with fewer k-points, on the structure relaxed from parallel spins. With the two compared states relaxed and with the full k-points, the best other state lies 24 meV per Fe higher. The list leaves out further states, from +56 up.", "The Fe ions lie on a symmetry axis and, by a rough count from the net moment, may have their d level partly filled. Uniform strains that split it led to no clearly lower state, but no run started from a Jahn–Teller distortion that alternates from ion to ion. So r²SCAN+U could have missed a gap that needs such a distortion, or an order of the orbitals or charges.", "The electrons with a U may settle in several states, and this is the lowest that a search found in this cell.", "It is a half-metal, with its gap in the majority spin.", "The crystal comes out as a metal with its U, which suits insulators: a U favours moments, and an order of charges or orbitals that would open a gap can be missed."]}}